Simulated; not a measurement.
{"formula": "Li8CeSe6", "space_group": "R-3", "property": "band gap", "method": {"name": "HSE06, without phonons or spin–orbit coupling, but for the values that name the coupling", "program": "dft", "known_error": "In our three tests on gaps that end in an empty f level, HSE06 without spin–orbit coupling lay 0 to 1.1 eV above the measured optical gap."}, "notes": ["HSE06's band edges were sought on its k-mesh, at points where the ground state's bands lie at or near their edges, and where its own levels pointed to a narrower gap. So a place that symmetry doesn't fix is usually taken from those bands, and is only rough.", "The change that spin–orbit coupling makes to the gap is from HSE06 made self-consistent with it.", "Coordinates of k are in the reciprocal axes of the conventional cell.", "The remaining notes are on the crystal's structure and ground state.", "r²SCAN leaves the 4f electron of trivalent Ce at the Fermi level, which can make an insulator a metal. A partly filled 4f shell has several states in r²SCAN, and a calculation can end in one that is up to 0.1 eV per atom above the lowest."], "caution": "The crystal's structure or ground state is in some doubt; see the notes after the results.", "values": {"band_gap_eV": 2.06, "gap_type": "indirect", "valence_top_at": "Γ", "conduction_bottom_at": "zone-boundary point k = (0, 0, 1.5)", "least_direct_gap_eV": 2.22, "least_direct_gap_at": "near k = (0, 0, 0.75)", "band_gap_with_spin_orbit_eV": 1.87, "least_direct_gap_with_spin_orbit_eV": 2.0}, "structure": {"cell": {"a": 7.187, "c": 20.203}, "sites": [["Li", "6c", 0, 0, 0.3364], ["Li", "18f", 0.0067, 0.3477, 0.8769], ["Ce", "3a", 0, 0, 0], ["Se", "18f", 0.0045, 0.3277, 0.081]], "relaxed_in": "r²SCAN", "starting_structure": "a calculated one, made by putting other elements into a structure from the Materials Project or the Crystallography Open Database and relaxing it with the learned potential PET-OMat"}, "ground_state": {"method": "r²SCAN", "program": "dft", "energy_above_hull_meV_per_atom": 20, "band_gap_eV": 1.17, "magnetic_order": "none"}, "notes_on_the_results": {"notes": ["The remaining notes are on the crystal's structure and ground state.", "Its Ce comes out tetravalent, with no moment, which is doubtful in a compound without N, O, F or Cl: in our tests Ce was trivalent in all 30 such compounds that had a gap and a measured structure, though most of their formulas ask for that. So the real crystal, if it exists, may have moments on Ce, and then a narrower gap or none, whatever the method's usual error."]}, "run_times": {"this_property": ["HSE06 single point (15 atoms, 4×4×4 k-mesh): 2.6 min on 16 vCPUs (Intel Xeon).", "r²SCAN+SOC single point with band energies (15 atoms, 25 k-points, with a search for the band edges over many further k-points): 10 s on 16 vCPUs (Intel Xeon).", "HSE06 single point with band energies (15 atoms, 3×3×3 k-mesh, bands at 3 k-points): 44 s on 16 vCPUs (AMD EPYC).", "HSE06+SOC single point with band energies (15 atoms, 3×3×3 k-mesh, bands at 1 k-point): 5.0 min on 32 vCPUs (Intel Xeon).", "Together these used 3.6 vCPU-hours."]}}